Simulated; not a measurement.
{"formula": "YSc4Mg", "space_group": "P4/mmm", "property": "orbital make-up of the electronic states", "method": {"name": "r²SCAN, with Löwdin's projections of the states", "program": "our DFT code", "known_error": "In our tests on 61 crystals, our DFT code and VASP agreed within 0.05 eV on a centre and 1 point on a share nine times in ten, but another choice of orbitals often changes a share by 10 to 60% of itself, and typically moves a centre by 0.1 eV, or by 0.3 for an early metal's d and 0.7 for a metal's p."}, "notes": ["Our DFT code projects the states on free atoms' orbitals, made orthogonal by Löwdin's method, and our own script averages over energy, so counts and shares are approximate.", "A shell's centre is the mean energy of the middle 80% of its filled states, over all its element's atoms, and its marks are the means around their 10% and 90% points. Its count includes its share of the bonds, so a formally empty shell has one too.", "Energies are from the Fermi level, and states are counted down to −17 eV. A shell may have gaps between its marks, so its centre is a mean and needn't be a level. Weight in a distant band can pull a mark far out, and the centre too.", "Densities of states are of both spins, and are converged to about 5%, except beside narrow peaks and in dips. Those at the Fermi level are averaged over about 0.1 eV, so beside a steep edge they take in its tail.", "The rest of the states lies in shells that aren't named, such as most elements' outer s, or in no orbital, as between the atoms. Most metals' empty p shells aren't projected on, so their neighbours' counts and shares take in part of that weight.", "The d shells of Y and Sc are wide enough to take in part of the neighbours' states, so their weight in the filled states and at the Fermi level can be too high.", "The remaining notes are on the crystal's structure and ground state.", "r²SCAN can give a metal moments that are too large, or that the real one lacks, and can choose the wrong order."], "caution": "The crystal's structure or ground state is in some doubt; see the notes after the results.", "structure": {"cell": {"a": 3.542, "c": 12.381}, "sites": [["Y", "1a", 0, 0, 0], ["Sc", "2g", 0, 0, 0.3459], ["Sc", "2h", 0.5, 0.5, 0.1875], ["Mg", "1d", 0.5, 0.5, 0.5]], "relaxed_in": "r²SCAN", "starting_structure": "a calculated one from the Alexandria database"}, "values": {"filled_shells": {"Y 4d": {"electrons_per_atom": 2.2, "centre_eV": -1.1, "lower_mark_eV": -2.2, "upper_mark_eV": -0.3}, "Sc 3d": {"electrons_per_atom": 1.9, "centre_eV": -0.84, "lower_mark_eV": -2.1, "upper_mark_eV": -0.2}}, "states_at_the_fermi_level_per_eV_per_atom": 0.91, "mean_states_per_eV_per_atom_in_ranges_from_the_fermi_level": {"−1.5 to 0 eV": 1.08, "−0.3 to 0 eV": 1.14, "0 to 0.3 eV": 0.94, "0 to 1.5 eV": 1.42}, "shares_at_the_fermi_level_percent": {"Sc 3d": 70, "Y 4d": 11, "the rest": 19}, "states_at_the_fermi_level_per_eV_per_atom_of_its_element": {"Y 4d": 0.63, "Sc 3d": 0.95}}, "ground_state": {"method": "r²SCAN", "program": "our DFT code", "energy_above_hull_meV_per_atom": 76, "magnetic_order": "ferrimagnetic", "kind_of_order_is_decided_in_this_method": false}, "notes_on_the_results": {"notes": ["Within 1.5 eV of the Fermi level the density of states, per eV and atom and averaged over about 0.1 eV, is highest (1.81) at +0.75 eV. Within 1.5 eV of the Fermi level it is lowest (0.73) at −1.30 eV.", "The remaining notes are on the crystal's structure and ground state.", "The magnetic order is undecided, since the lowest states are too close to rank with confidence."]}, "run_times": {"this_property": ["Our DFT code, r²SCAN single point with density of states (6 atoms, 300 k-points, 2,166-point k-mesh for the density of states, spin-polarised): 28 s on 16 vCPUs (AMD EPYC)."]}}